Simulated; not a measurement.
{"formula": "KPO3", "space_group": "Pnma", "property": "band gap under pressure", "method": {"name": "r²SCAN, from cells of slightly less and more volume with the shape and atoms relaxed, at 0 K", "program": "dft", "known_error": "In our tests of r²SCAN on nine mostly stiff crystals without moments, the gap's dE/d ln V was on average 1.0 eV from the measured one and its dE/dP 7 meV per GPa, though a soft crystal's error per GPa can be many times that."}, "notes": ["The remaining notes are on the crystal's structure and ground state.", "The gap in r²SCAN is typically 20 to 30% too narrow, by our tests."], "caution": "Some of these results are doubtful; see the notes after them.", "structure": {"cell": {"a": 4.451, "b": 5.832, "c": 12.434}, "sites": [["K", "4c", 0.2234, 0.25, 0.0918], ["P", "4c", 0.3286, 0.25, 0.8275], ["O", "4c", 0.1768, 0.25, 0.7094], ["O", "8d", 0.2316, 0.53, 0.384]], "relaxed_in": "r²SCAN", "starting_structure": "a calculated one from the Materials Project"}, "values": {"gap_slope_with_pressure_meV_per_GPa": 129, "gap_slope_with_log_volume_eV": -3.18, "least_direct_gap_slope_with_log_volume_eV": -3.18, "hydrostatic_bulk_modulus_GPa": 24.6}, "ground_state": {"method": "r²SCAN", "program": "dft", "energy_above_hull_meV_per_atom": 13, "band_gap_eV": 5.69, "magnetic_order": "none"}, "notes_on_the_results": {"notes": ["With 2% less and more volume (steps of 0.02 in ln V), and the shape and atoms relaxed, the pressure changes by +0.51 and −0.47 GPa, which is a bulk modulus of 24.6 GPa. Each 1% of volume changes a by 0.09%, b by 0.35% and c by 0.56%.", "The r²SCAN gap changes by +64 meV when squeezed and by −63 meV when stretched, so dE/d ln V is −3.18 eV and dE/dP is 129.3 meV per GPa.", "The gap stays direct, so the least direct gap has nearly the same slope.", "Its elastic constants didn't settle whether the structure is mechanically stable, and these results are for it with its symmetry kept.", "The remaining notes are on the crystal's structure and ground state.", "The crystal lies 13 meV per atom above another structure of this formula, one from the Materials Project in space group P2_1/c."]}, "run_times": {"this_property": ["r²SCAN relaxation in a fixed cell, 8 runs (20 atoms, 120 k-points): from 6 s (1 step) to 25 s (6 steps) on 16 vCPUs, summing to 2.2 min.", "r²SCAN single point with band energies, 3 runs (20 atoms, bands at 39 k-points): from 6 s to 13 s (both of those: 36 k-points) on 16 vCPUs, summing to 30 s.", "Together these used 43 vCPU-minutes."]}}